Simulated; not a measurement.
{"formula": "Ba2LaAlS5", "space_group": "Cmc2_1", "property": "band gap under pressure", "method": {"name": "r²SCAN+rVV10, from cells of slightly less and more volume with the shape and atoms relaxed, at 0 K", "program": "dft", "known_error": "In our tests of r²SCAN on nine mostly stiff crystals without moments, the gap's dE/d ln V was on average 1.0 eV from the measured one and its dE/dP 7 meV per GPa, though a soft crystal's error per GPa can be many times that."}, "notes": ["The remaining notes are on the crystal's structure and ground state.", "The gap in r²SCAN+rVV10 is typically 20 to 30% too narrow, by our tests."], "values": {"gap_slope_with_pressure_meV_per_GPa": -76.7, "gap_slope_with_log_volume_eV": 3.32, "least_direct_gap_slope_with_log_volume_eV": 1.85, "hydrostatic_bulk_modulus_GPa": 43.3}, "structure": {"cell": {"a": 4.134, "b": 18.128, "c": 13.079}, "sites": [["Ba", "4a", 0, 0.1143, 0], ["Ba", "4a", 0, 0.1282, 0.3484], ["La", "4a", 0, 0.1989, 0.6514], ["Al", "4a", 0, 0.4487, 0.2668], ["S", "4a", 0, 0.0317, 0.6791], ["S", "4a", 0, 0.2954, 0.0054], ["S", "4a", 0, 0.3263, 0.3079], ["S", "4a", 0, 0.35, 0.6723], ["S", "4a", 0, 0.4938, 0.9145]], "relaxed_in": "r²SCAN+rVV10", "starting_structure": "a calculated one from the Alexandria database"}, "ground_state": {"method": "r²SCAN+rVV10", "program": "dft", "energy_above_hull_meV_per_atom": 45, "band_gap_eV": 2.42, "magnetic_order": "none"}, "notes_on_the_results": {"notes": ["With 2% less and more volume (steps of 0.02 in ln V), and the shape and atoms relaxed, the pressure changes by +0.91 and −0.83 GPa, which is a bulk modulus of 43.3 GPa. Each 1% of volume changes a by 0.18%, b by 0.45% and c by 0.37%.", "The r²SCAN+rVV10 gap changes by −68 meV when squeezed and by +65 meV when stretched, so dE/d ln V is 3.32 eV and dE/dP is −76.7 meV per GPa.", "The least direct gap changes by −38 meV when squeezed and by +36 meV when stretched, so its dE/d ln V is 1.85 eV and its dE/dP is −42.7 meV per GPa."]}, "run_times": {"this_property": ["r²SCAN+rVV10 relaxation in a fixed cell, 8 runs (18 atoms, 80 k-points): from 18 s (3 steps) to 43 s (6 steps) on 16 vCPUs (AMD EPYC), summing to 4.0 min.", "r²SCAN+rVV10 single point with band energies, 3 runs (18 atoms, 20 k-points, bands at 54 k-points): 17 to 19 s each on 16 vCPUs (AMD EPYC), summing to 53 s.", "Together these used 77 vCPU-minutes."]}}